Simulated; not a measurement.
{"formula": "YMg2Ir", "space_group": "Cmcm", "property": "optical response and colour of a metal", "method": {"name": "r²SCAN", "program": "dft", "known_error": "In our tests on 21 metals, its reflectance near 633 nm missed the measured one by 4 percentage points in the median, but by 19 to 28 in copper, TiN and AuAl₂, and in an earlier test by 38 in VN."}, "notes": ["The spectrum is that of independent particles, without local fields or spin–orbit coupling. The free electrons' damping isn't calculated, but taken as 0.1 eV. The transitions between bands are smeared by 0.1 eV, and their lifetimes, which would smooth peaks and dips, are left out.", "A reflectance is a flat surface's at normal incidence, and the colour is that of its mirror reflection in daylight. They and ε are means over polarisations. The film is free-standing and has that mean ε, and the sunlight is AM1.5G. The sphere is far smaller than the wavelength, and a value for a range is a mean over photon energy. The dip is the lowest clear local minimum from 390 to 750 nm, and its place is only rough.", "The lowest plasmon is taken as the first energy at which ε₁ rises through zero with an ε₂ under 2, or under 5 if that zero is sharp. The strongest peak of energy loss can lie far higher. Over 8 eV ε₁ often grazes zero, so the plasmon can be many eV wide, and another zero could have counted. Its energy hasn't been tested against measurement."], "structure": {"cell": {"a": 4.154, "b": 9.883, "c": 8.341}, "sites": [["Y", "4c", 0, 0.0595, 0.25], ["Mg", "8f", 0, 0.3427, 0.0581], ["Ir", "4c", 0, 0.7615, 0.25]], "relaxed_in": "r²SCAN", "starting_structure": "a guess, made by putting other elements into a known structure and scaling its cell"}, "values": {"unscreened_plasma_energy_of_free_electrons_eV": 3.94, "least_unscreened_plasma_energy_over_polarisations_eV": 3.27, "polarisation_of_plasmon_and_onset": "along a", "lowest_plasmon_eV": 13.15, "interband_onset_eV": null, "reflectance_percent": {"450 nm": 49, "550 nm": 49, "633 nm": 49, "650 nm": 50}, "permittivity_at_633_nm": {"ε1": -0.96, "ε2": 14}, "dip_in_reflectance": {"wavelength_nm": 470, "reflectance_percent": 47}, "interband_ε2": {"0.5 eV": 57, "0.75 eV": 40, "1 eV": 29, "1.25 eV": 20, "1.5 eV": 18, "2 eV": 14, "3 eV": 13, "5 eV": 5.5}, "plasmonic_quality_−ε1/ε2_at_633_nm": 0.07, "colour_CIELAB": {"L*": 75, "a*": 1, "b*": 0, "C*": 1}, "sunlight_absorbed_by_an_opaque_piece_percent": 42, "daylight_through_a_10_nm_film_percent": 31, "width_of_hyperbolic_range_eV": 0.0, "absorption_of_a_small_sphere_in_water_um2_per_um3": {"400 to 700 nm": 18, "700 to 1350 nm": 7.1}, "mean_interband_ε2_from_800_to_2500_nm": 31}, "ground_state": {"method": "r²SCAN", "program": "dft", "energy_above_hull_meV_per_atom": 25, "magnetic_order": "none"}, "notes_on_the_results": {"notes": ["The free electrons' plasma energy is 3.94 eV (4.4 along a, 3.3 along b and 4.0 along c). The plasmon is given for light polarised along a, where the crystal conducts best. That polarisation's ε₁ first rises through zero at 1.94 eV, but with an ε₂ of 15 that is too damped to count as a plasmon. The lowest zero that is sharp, or has little loss, is the plasmon at 13.15 eV.", "For light polarised along a, the ε₂ of the transitions between bands is already over 1 at 0.3 eV, the lowest energy that is looked at, so no onset is given. A clear window, in which it stays under 1 just above the plasmon, is looked for only where the plasmon lies under 5 eV.", "At 633 nm, by axis, ε is 0.18 + 15i along a, −2.0 + 15i along b and −1.0 + 12i along c. Depending on the polarisation, it reflects 49% along a, 52% along b and 47% along c, a contrast of 4 points by the unrounded values.", "The absorption of a small sphere of it in water has no strong, clear peak between 0.5 and 5 eV, but rises to 91 μm² per μm³ by 5 eV. The sphere's plasmon needs ε₁ near −3.5 and a small ε₂.", "From 1.94 eV to 3.00 eV, ε₁ is negative for one polarisation and positive for another. But to count as hyperbolic it has to be larger in size than ε₂ in both, and no such range is 0.05 eV wide. Within that stretch it comes nearest at 2.68 eV, where ε is −0.21 + 12i along a, 2.4 + 15i along b and −2.2 + 13i along c."]}, "run_times": {"this_property": ["r²SCAN single point with independent-particle optics (8 atoms, 432 k-points, 216-point k-mesh for the optics, 119 bands, k·p interpolation between the k-points): 1.8 min on 4 vCPUs (Intel Xeon)."]}}